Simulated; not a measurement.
{"formula": "La3Pd4Cu2", "space_group": "C2/m", "property": "orbital make-up of the electronic states", "method": {"name": "r²SCAN, with Löwdin's projections of the states", "program": "our DFT code", "known_error": "In our tests on 61 crystals, our DFT code and VASP agreed within 0.05 eV on a centre and 1 point on a share nine times in ten, but another choice of orbitals often changes a share by 10 to 60% of itself, and typically moves a centre by 0.1 eV, or by 0.3 for an early metal's d and 0.7 for a metal's p."}, "notes": ["Our DFT code projects the states on free atoms' orbitals, made orthogonal by Löwdin's method, and our own script averages over energy, so counts and shares are approximate.", "A shell's centre is the mean energy of the middle 80% of its filled states, over all its element's atoms, and its marks are the means around their 10% and 90% points. Its count includes its share of the bonds, so a formally empty shell has one too.", "Energies are from the Fermi level, and states are counted down to −12 eV, or −17 for La 5d. A shell may have gaps between its marks, so its centre is a mean and needn't be a level. Weight in a distant band can pull a mark far out, and the centre too.", "Densities of states are of both spins, and are converged to about 5%, except beside narrow peaks and in dips. Those at the Fermi level are averaged over about 0.1 eV, so beside a steep edge they take in its tail.", "The rest of the states lies in shells that aren't named, such as most elements' outer s, or in no orbital, as between the atoms. Most metals' empty p shells aren't projected on, so their neighbours' counts and shares take in part of that weight.", "The d shell of La is wide enough to take in part of the neighbours' states, so its weight in the filled states and at the Fermi level can be too high.", "The f shell of La is empty in the free atom, so its count is mixed in from other states, and its weight in the filled states and at the Fermi level depends much on the projection."], "structure": {"cell": {"a": 10.965, "b": 4.393, "c": 8.66, "beta": 109.12}, "sites": [["La", "2a", 0, 0, 0], ["La", "4i", 0.3342, 0, 0.3302], ["Pd", "4i", 0.0607, 0, 0.3862], ["Pd", "4i", 0.2854, 0, 0.9337], ["Cu", "4i", 0.3882, 0, 0.7161]], "relaxed_in": "r²SCAN", "starting_structure": "a calculated one from the Alexandria database"}, "values": {"filled_shells": {"La 5d": {"electrons_per_atom": 2.0, "centre_eV": -2.55, "lower_mark_eV": -4.4, "upper_mark_eV": -0.4}, "La 4f": {"electrons_per_atom": 0.2, "centre_eV": -2.27, "lower_mark_eV": -4.0, "upper_mark_eV": -0.4}, "Pd 4d": {"electrons_per_atom": 9.3, "centre_eV": -3.09, "lower_mark_eV": -4.2, "upper_mark_eV": -1.8}, "Cu 3d": {"electrons_per_atom": 9.7, "centre_eV": -2.86, "lower_mark_eV": -3.9, "upper_mark_eV": -1.9}}, "states_at_the_fermi_level_per_eV_per_atom": 0.38, "mean_states_per_eV_per_atom_in_ranges_from_the_fermi_level": {"−1.5 to 0 eV": 0.43, "−0.3 to 0 eV": 0.44, "0 to 0.3 eV": 0.51, "0 to 1.5 eV": 0.8}, "shares_at_the_fermi_level_percent": {"La 5d": 48, "Pd 4d": 16, "Cu 3d": 5, "La 4f": 4, "the rest": 27}, "states_at_the_fermi_level_per_eV_per_atom_of_its_element": {"La 5d": 0.56, "La 4f": 0.046, "Pd 4d": 0.13, "Cu 3d": 0.082}}, "ground_state": {"method": "r²SCAN", "program": "our DFT code", "energy_above_hull_meV_per_atom": 31, "magnetic_order": "none"}, "notes_on_the_results": {"notes": ["Within 1.5 eV of the Fermi level the density of states, per eV and atom and averaged over about 0.1 eV, is highest (1.58) at the upper end of that range. Within 1.5 eV of the Fermi level it is lowest (0.29) at −1.30 eV."]}, "run_times": {"this_property": ["Our DFT code, r²SCAN single point with density of states (9 atoms, 405 k-points, 2,048-point k-mesh for the density of states): 57 s on 16 vCPUs (AMD EPYC)."]}}